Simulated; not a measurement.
{"formula": "Rb3Ac2PuTe6", "space_group": "C2/m", "property": "effective masses", "method": {"name": "r²SCAN+rVV10 without spin–orbit coupling or phonons, as the bare bands' conductivity masses, averaged over each edge's carriers at 300 K", "program": "The DFT code and BoltzTraP2 26.3.1"}, "notes": ["A carrier's mass is the harmonic mean over directions.", "The distance to the next band is the least at one k-point, among the states within 0.1 eV of the edge.", "A density-of-states mass is that of one band with both spins which would hold as many carriers.", "The moments are held in their order, which a real crystal may have lost at 300 K. Another order, even of nearly the same energy, can halve or double a heavy mass.", "Values are capped at 50 mₑ. A heavier mass is only rough, and the interpolation's noise can make it far too light.", "In reality an actinide's 5f bands are much changed by spin–orbit coupling and by correlation, which are left out, so the figures for any edge that is made of them are only a rough guide.", "Coordinates of k are in the reciprocal axes of the conventional cell.", "The remaining notes are on the crystal's structure and ground state.", "A partly filled 5f shell has several states in r²SCAN, and a calculation can end in one that is up to 0.1 eV per atom above the lowest, with another gap and another ranking of the magnetic orders.", "With moments on an open 5f shell, the gap in r²SCAN+rVV10 was typically one to two thirds of HSE06's in our tests, both without spin–orbit coupling, which may narrow them.", "r²SCAN+rVV10 can choose the wrong magnetic order, or give one to a crystal that really has none."], "caution": "Some of these results are doubtful; see the notes after them.", "values": {"electron_mass_mₑ": 20, "electron_masses_by_direction_mₑ": {"along b": 10, "at 7° from the normal to the bc plane": 31, "at 7° from c": "over 50"}, "electron_density_of_states_mass_mₑ": 11, "effective_density_of_conduction_states_at_300_K_per_cm3": 8.8e+20, "conduction_bottom_at": "zone-boundary point k = (0, 1, 0)", "distance_to_the_next_conduction_band_of_its_spin_eV": 0.0, "distance_to_the_conduction_bottom_of_the_other_spin_eV": 0.9, "hole_mass_mₑ": 8.2, "hole_masses_by_direction_mₑ": {"at 5° from a": 3.7, "along b": 14, "at 5° from the normal to the ab plane": 37}, "hole_density_of_states_mass_mₑ": 2.9, "effective_density_of_valence_states_at_300_K_per_cm3": 1.2e+20, "valence_top_at": "Γ", "distance_to_the_next_valence_band_of_its_spin_eV": 0.0, "distance_to_the_valence_top_of_the_other_spin_eV": 0.43}, "structure": {"cell": {"a": 8.28, "b": 14.292, "c": 8.859, "beta": 108.14}, "sites": [["Rb", "2a", 0, 0, 0], ["Rb", "4g", 0, 0.33, 0], ["Ac", "4h", 0, 0.1662, 0.5], ["Pu", "2d", 0, 0.5, 0.5], ["Te", "4i", 0.2506, 0, 0.7134], ["Te", "8j", 0.2308, 0.3398, 0.712]], "relaxed_in": "r²SCAN+rVV10", "starting_structure": "a calculated one from the Alexandria database"}, "ground_state": {"method": "r²SCAN+rVV10", "program": "dft", "energy_above_hull_meV_per_atom": 5, "magnetic_order": "ferromagnetic", "kind_of_order_is_decided_in_this_method": false}, "notes_on_the_results": {"notes": ["Electrons, whose edge lies at the zone-boundary point k = (0, 1, 0): 9.96 mₑ along b, 31.2 at 7° from the normal to the bc plane and 57 at 7° from c, with a harmonic mean of 20.0. Their density-of-states mass, that of one band with both spins which would hold as many carriers as all their valleys do, is 10.7 mₑ. At the edge's own wavevector, the next band of its spin lies 0.07 eV higher. Among the states within 0.1 eV of the edge, that vertical distance falls to zero. The other spin's edge lies about 0.90 eV higher.", "The gap of these bands, 0.91 eV, is well under HSE06's, 2.16, so their edges may be other states than the real ones, or have other shapes.", "The remaining notes are on the crystal's structure and ground state.", "The ground state's moments on plutonium are the spins alone, without the orbital moments that spin–orbit coupling brings. The real moments on plutonium, and their order, may be quite different, or they may vanish.", "The magnetic order is undecided, since the lowest states are too close to rank with confidence.", "The gap depends on the order: in r²SCAN+rVV10 and on the same k-points, another state, with opposed spins and no net moment, has a gap that is 0.09 eV wider."], "on_the_method": {"known_error": "We have no test on magnets or on bands as narrow as its electrons' and holes', whose masses depend strongly on the functional, and whose real carriers often hop as small polarons."}}, "run_times": {"this_property": ["r²SCAN+rVV10 single point with band energies, 6 runs (12 atoms, 144 k-points, spin-polarised): from 1.9 min (bands at 39 k-points) to 8.4 min (bands at 320 k-points) on 16 vCPUs, summing to 31 min.", "BoltzTraP2, band interpolation and Boltzmann transport (12 atoms, 8 bands, 325 irreducible k-points): 4 s on 4 vCPUs (Intel Xeon).", "Together these used 8.3 vCPU-hours."]}}